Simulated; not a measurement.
{"formula": "Cr2TiTe4", "space_group": "Cm", "property": "band gap", "method": {"name": "HSE06, without phonons or spin–orbit coupling", "program": "dft", "known_error": "In our tests HSE06 and r²SCAN disagreed on which magnets are half-metals, as on Co₂MnSi and Co₂FeSi, and we have no test of one spin's gap against measurement."}, "notes": ["HSE06 exaggerates a metal's splitting of the spins, and can make a half-metal of one that really has no such gap, or no moments.", "The calculation keeps the crystal's symmetry, so it could miss a gap that needs orbitals or charges to order, or atoms to pair.", "The remaining notes are on the crystal's structure and ground state.", "r²SCAN can give a metal moments that are too large, or that the real one lacks, and can choose the wrong order."], "values": {"band_gap_eV": 0.0, "gap_of_one_spin_eV": 1.09}, "structure": {"cell": {"a": 14.404, "b": 3.962, "c": 6.954, "beta": 116.76}, "sites": [["Cr", "2a", 0, 0, 0], ["Cr", "2a", 0.2586, 0, 0.2837], ["Ti", "2a", 0.5142, 0, 0.5729], ["Te", "2a", 0.1422, 0, 0.8324], ["Te", "2a", 0.3742, 0, 0.7347], ["Te", "2a", 0.6236, 0, 0.3049], ["Te", "2a", 0.8936, 0, 0.2552]], "relaxed_in": "r²SCAN", "starting_structure": "a calculated one from the Alexandria database"}, "ground_state": {"method": "r²SCAN", "program": "dft", "energy_above_hull_meV_per_atom": 22, "band_gap_eV": 0.0, "band_gap_with_spin_orbit_eV": 0.0, "magnetic_order": "ferromagnetic"}, "notes_on_the_results": {"notes": ["It is a half-metal in HSE06: the minority spin has a gap of 1.09 eV, with the Fermi level about 0.4 eV above the gap's lower edge.", "In r²SCAN it is a half-metal too.", "The remaining notes are on the crystal's structure and ground state.", "The crystal lies 22 meV per atom above another structure of this formula, one from the Materials Project in space group C2/m."]}, "run_times": {"this_property": ["HSE06 single point with band energies, 2 runs (7 atoms, 108 k-points, bands at 12 k-points, spin-polarised): 54 to 99 s each on 16 vCPUs (AMD EPYC).", "PBEsol+U single point, 6 runs (7 atoms, 16 k-points, spin-polarised): 7 to 13 s each on 4 vCPUs, summing to 60 s.", "PBEsol+U search for the lowest filling of the orbitals (7 atoms, 16 k-points, spin-polarised, light settings): 30 s on 4 vCPUs (AMD EPYC).", "Together these used 47 vCPU-minutes."]}}